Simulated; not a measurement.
{"formula": "La6InSn2", "space_group": "P-62m", "property": "relaxed structure and formation energy", "method": {"name": "r²SCAN", "program": "dft", "known_error": "On alloys and other crystals with few anions or none in our tests, it missed measured formation enthalpies by 0.05 eV per atom and volumes by 1.5% on average. Its competing phases and elements may have used any of our builds. Put on one zero, their energies agreed within 0.13 meV per atom in nine of ten, but about one magnetic run in fifty ended in another state."}, "notes": ["A learned potential took the relaxation's first steps, and DFT finished it. No distortion of lower symmetry was looked for, except any that an order of spins or orbitals brings, so the crystal may be unstable against one.", "The values with spin–orbit coupling rest on a further run, with no atom moved and the spins started along c. All the others leave it out.", "The hull is built from a list of measured and predicted phases of these elements, in the same method. Most of those were relaxed by a learned potential and then loosely by DFT, which in a few left the potential's cell as it was.", "The states at the Fermi level are averaged over about 0.1 eV.", "A label such as La1 counts that element's sites, in the structure's order.", "The formation energy is relative to double hcp La, tetragonal In and grey Sn.", "Our list of phases has no other structure of this formula, so none was compared.", "r²SCAN puts grey tin, the reference for Sn, about 0.1 eV per atom too far below white tin, the metal (against the real difference in Mehl et al., arXiv:2010.07168). So a metal's formation energy can be about 0.1 eV too high for each Sn atom, as our fit to measured intermetallics also finds, with a wide scatter. That changes its energy above the hull only where elemental Sn is a competing phase.", "r²SCAN can give a metal moments that are too large, or that the real one lacks, and can choose the wrong order."], "values": {"formation_energy_eV_per_atom": -0.666, "energy_above_hull_meV_per_atom": 0, "cohesive_energy_eV_per_atom": 4.28, "band_gap_eV": 0.0, "states_at_fermi_level_per_eV_per_atom": 0.73, "unenhanced_sommerfeld_coefficient_mJ_per_K2_per_mol_of_atoms": 1.72, "density_g_per_cm3": 6.27, "volume_Å3_per_atom": 34.91, "magnetic_order": "ferromagnetic", "kind_of_order_is_decided_in_this_method": true, "net_moment_μB_per_formula_unit": 4.99, "formation_energy_with_spin_orbit_eV_per_atom": -0.67, "band_gap_with_spin_orbit_eV": 0.0, "states_at_fermi_level_with_spin_orbit_per_eV_per_atom": 0.74, "dimensions_of_bonding": 3, "is_polar": false, "nearest_neighbours_Å": {"La–In": 3.27, "La–Sn": 3.3}, "neighbours": {"La1": "4 Sn at 3.54 Å, 1 In at 3.61 Å and 6 La (2 at 3.73 and 4 at 3.94 Å)", "La2": "2 In at 3.27 Å, 2 Sn at 3.30 Å and 8 La (2 at 3.73 and 6 at 3.94 Å)", "In": "9 La (6 at 3.27 and 3 at 3.61 Å) [tricapped trigonal prism]", "Sn": "9 La (3 at 3.30 and 6 at 3.54 Å)"}, "lowest_mixture_of_other_formulas": [{"formula": "La5Sn3", "space_group": "I4/mcm", "share_of_atoms": 0.444, "formation_energy_eV_per_atom": -0.832, "structure_is_from": "the Materials Project"}, {"formula": "La3In", "space_group": "P6_3/mmc", "share_of_atoms": 0.333, "formation_energy_eV_per_atom": -0.392, "structure_is_by_analogy": true}, {"formula": "La5InSn2", "space_group": "I4/mcm", "share_of_atoms": 0.222, "formation_energy_eV_per_atom": -0.744, "structure_is_by_analogy": true}], "energy_above_that_mixture_meV_per_atom": -1}, "structure": {"cell": {"a": 8.785, "c": 4.702}, "sites": [["La", "3f", 0.4113, 0, 0], ["La", "3g", 0.7411, 0, 0.5], ["In", "1a", 0, 0, 0], ["Sn", "2d", "1/3", "2/3", 0.5]], "relaxed_in": "r²SCAN", "before_relaxation": {"source": "a calculated one from the Alexandria database", "space_group": "P-62m", "cell": {"a": 8.796, "c": 4.515}, "sites": [["La", "3f", 0.4118, 0, 0], ["La", "3g", 0.7285, 0, 0.5], ["In", "1a", 0, 0, 0], ["Sn", "2d", "1/3", "2/3", 0.5]]}}, "notes_on_the_results": {"notes": ["The La₃In in the mixture lies 6 meV per atom below a measured form, which is in space group Pm-3m (COD 1538828)."]}, "run_times": {"relaxation_and_ground_state": ["The learned potential PET-MAD, first guess at the structure, which DFT may not use (9 atoms): 10 s on 4 vCPUs (AMD EPYC).", "r²SCAN single point, 5 runs (9 atoms): from 21 s (128 k-points, light settings) to 1.8 min (128 k-points, spin-polarised, light settings) on 4 vCPUs (Intel Xeon), summing to 5.5 min.", "r²SCAN single point, 7 runs (spin-polarised): from 14 s (18 atoms, 4×4×4 k-mesh, light settings) to 1.7 min (18 atoms, 162 k-points) on 16 vCPUs, summing to 5.1 min.", "r²SCAN relaxation, 2 runs (spin-polarised, 5 steps): 44 s (9 atoms, 200 k-points) and 4.2 min (18 atoms, 162 k-points) on 16 vCPUs (Intel Xeon).", "r²SCAN single point (9 atoms, 128 k-points, spin-polarised, light settings): 3.1 min on 4 vCPUs (Intel Xeon).", "r²SCAN single point with band energies, 2 runs (9 atoms, 396 k-points, spin-polarised): 40 s (bands at 88 k-points) and 57 s (bands at 25 k-points) on 16 vCPUs.", "r²SCAN single point with density of states (9 atoms, 96 k-points, 768-point k-mesh for the density of states, spin-polarised): 38 s on 16 vCPUs (Intel Xeon).", "r²SCAN+SOC single point with density of states (9 atoms, 96 k-points, 768-point k-mesh for the density of states): 49 s on 16 vCPUs (AMD EPYC).", "Together these used 4.1 vCPU-hours."]}}